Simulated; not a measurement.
{"formula": "MnGaGe", "space_group": "P4/nmm", "property": "plasma frequency and Fermi velocity", "method": {"name": "r²SCAN", "program": "The DFT code and BoltzTraP2 26.3.1", "known_error": "In our tests on 28 metals, its plasma frequencies missed the measured ones by 13% in the median and were mostly too high, most of all in the magnets Fe and FeSn, at 1.7 and 2.6 times the measured."}, "notes": ["BoltzTraP2 interpolated the bands from 486 irreducible k-points. The sums over the Fermi surface are at 300 K, without spin–orbit coupling. The plasma frequency is Drude's, unscreened. All electrons are taken to have one mean free path λ, which isn't calculated. Correlations that make electrons heavier are left out.", "These are the figures of the magnetic order that is given, and can change much with that order.", "The remaining notes are on the crystal's structure and ground state.", "r²SCAN can give a metal moments that are too large, or that the real one lacks, and can choose the wrong order.", "r²SCAN's large moments on Mn made several metals' volumes over 5% too large in our tests."], "structure": {"origin_choice": 2, "cell": {"a": 4.055, "c": 5.904}, "sites": [["Mn", "2a", 0.75, 0.25, 0], ["Ga", "2c", 0.25, 0.25, 0.2995], ["Ge", "2c", 0.25, 0.25, 0.7227]], "relaxed_in": "r²SCAN", "starting_structure": "a calculated one from the Materials Project"}, "values": {"plasma_frequency_eV": 4.58, "rms_fermi_velocity_1e5_m_per_s": 5.5, "resistivity_times_mean_free_path_1e-16_ohm_m2": 14.0, "lowest_plasma_frequency_eV": 4.45, "highest_plasma_frequency_eV": 4.64, "resistivity_times_mean_free_path_along_best_axis_1e-16_ohm_m2": 13.5, "resistivity_times_mean_free_path_along_worst_axis_1e-16_ohm_m2": 14.4}, "ground_state": {"method": "r²SCAN", "program": "dft", "energy_above_hull_meV_per_atom": 41, "magnetic_order": "antiferromagnetic"}, "notes_on_the_results": {"notes": ["The plasma frequency is 4.64 eV in the ab plane and 4.45 along c, with a root mean square of 4.58.", "The resistivity times λ is 14.4 × 10⁻¹⁶ Ω m² in the ab plane and 13.5 along c, with a harmonic mean of 14.0."]}, "run_times": {"this_property": ["r²SCAN single point with band energies (6 atoms, 864 k-points, bands at 84 k-points, spin-polarised): 42 s on 4 vCPUs (AMD EPYC).", "r²SCAN single point with band energies, 4 runs (6 atoms, 864 k-points, spin-polarised): from 43 s (bands at 205 k-points) to 50 s (bands at 320 k-points) on 16 vCPUs, summing to 3.0 min.", "BoltzTraP2, band interpolation and Boltzmann transport, 3 runs (6 atoms, 6 bands): from 9 s (486 irreducible k-points) to 11 s (205 irreducible k-points) on 4 vCPUs (AMD EPYC), summing to 31 s.", "Together these used 54 vCPU-minutes."]}}